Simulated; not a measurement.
{"formula": "C14H10MnN6O4", "space_group": "Cc", "property": "effective masses", "method": {"name": "r²SCAN+rVV10 without spin–orbit coupling or phonons, as the bare bands' conductivity masses, averaged over each edge's carriers at 300 K", "program": "The DFT code and BoltzTraP2 26.3.1"}, "notes": ["A carrier's mass is the harmonic mean over directions.", "The distance to the next band is the least at one k-point, among the states within 0.1 eV of the edge.", "The moments are held in their order, which a real crystal may have lost at 300 K. Another order, even of nearly the same energy, can halve or double a heavy mass.", "Values are capped at 50 mₑ. A heavier mass is only rough, and the interpolation's noise can make it far too light.", "Coordinates of k are in the reciprocal axes of the conventional cell.", "The remaining notes are on the crystal's structure and ground state.", "Without a U, the gap in r²SCAN+rVV10 of a compound with moments on an open d shell can be several times too narrow.", "r²SCAN+rVV10 can choose the wrong magnetic order, or give one to a crystal that really has none."], "caution": "Some of these results are doubtful; see the notes after them.", "values": {"electron_mass_mₑ": 10, "electron_masses_by_direction_mₑ": {"at 2° from a": 7.3, "along b": 8.6, "at 2° from the normal to the ab plane": 25}, "electron_density_of_states_mass_mₑ": 7.2, "effective_density_of_conduction_states_at_300_K_per_cm3": 4.8e+20, "conduction_bottom_at": "zone-boundary point k = (1, 0, −0.5)", "distance_to_the_next_conduction_band_of_its_spin_eV": 0.01, "hole_mass_mₑ": "over 50", "hole_masses_by_direction_mₑ": {"at 17° from a": 49, "along b": "over 50", "at 17° from the normal to the ab plane": "over 50"}, "hole_density_of_states_mass_mₑ": 13, "effective_density_of_valence_states_at_300_K_per_cm3": 1.1e+21, "valence_top_at": "zone-boundary point k = (1, 0, 0)", "distance_to_the_next_valence_band_of_its_spin_eV": 0.18}, "structure": {"cell": {"a": 14.451, "b": 12.419, "c": 9.311, "beta": 108.78}, "sites": [["Mn", "4a", -0.0004, 0.1297, -0.0024], ["C", "4a", 0, 0.4025, 0.8093], ["C", "4a", 0.0109, 0.503, 0.7539], ["C", "4a", 0.0519, 0.0188, 0.2933], ["C", "4a", 0.0824, 0.3593, 0.918], ["C", "4a", 0.1002, 0.4401, 0.3053], ["C", "4a", 0.1713, 0.4159, 0.9682], ["C", "4a", 0.1821, 0.4819, 0.4127], ["C", "4a", 0.2342, 0.1223, 0.7016], ["C", "4a", 0.2759, 0.1731, 0.6034], ["C", "4a", 0.2812, 0.1377, 0.8548], ["C", "4a", 0.3616, 0.2351, 0.657], ["C", "4a", 0.3663, 0.2013, 0.9092], ["C", "4a", 0.4082, 0.2505, 0.8124], ["C", "4a", 0.4587, 0.4609, 0.1918], ["O", "4a", 0.0837, 0.0955, 0.2334], ["O", "4a", 0.0889, 0.0133, 0.9263], ["O", "4a", 0.4243, 0.3883, 0.2553], ["O", "4a", 0.4243, 0.49, 0.0571], ["N", "4a", 0.0964, 0.2633, 0.9948], ["N", "4a", 0.1862, 0.2587, 0.0868], ["N", "4a", 0.2317, 0.349, 0.0726], ["N", "4a", 0.2532, 0.1765, 0.4496], ["N", "4a", 0.3184, 0.2342, 0.4097], ["N", "4a", 0.3842, 0.2697, 0.5324], ["H", "4a", 0.1043, 0.3608, 0.259], ["H", "4a", 0.17, 0.0724, 0.6583], ["H", "4a", 0.1938, 0.1446, 0.3658], ["H", "4a", 0.251, 0.4393, 0.4507], ["H", "4a", 0.2513, 0.1005, 0.9357], ["H", "4a", 0.3038, 0.3597, 0.1394], ["H", "4a", 0.4001, 0.2113, 0.0304], ["H", "4a", 0.4313, 0.1409, 0.2727], ["H", "4a", 0.4493, 0.0399, 0.6689], ["H", "4a", 0.4745, 0.2975, 0.8548]], "relaxed_in": "r²SCAN+rVV10", "starting_structure": "a measured one from the Crystallography Open Database"}, "ground_state": {"method": "r²SCAN+rVV10", "program": "dft", "energy_above_hull_meV_per_atom": 244, "magnetic_order": "antiferromagnetic"}, "notes_on_the_results": {"notes": ["Holes, whose edge lies at the zone-boundary point k = (1, 0, 0): 48.6 mₑ at 17° from a, 74 along b and 120 at 17° from the normal to the ab plane, with a harmonic mean of 70. Their density-of-states mass, with all bands and valleys, is 12.7 mₑ. At the edge's own wavevector, the next band of its spin lies 0.24 eV lower. Among the states within 0.1 eV of the edge, that vertical distance falls to about 0.18 eV.", "The gap of these bands, 1.84 eV, is well under HSE06's, 3.60, so their edges may be other states than the real ones, or have other shapes."], "on_the_method": {"known_error": "We have no test on magnets or on bands as narrow as its electrons' and holes', whose masses depend strongly on the functional, and whose real carriers often hop as small polarons."}}, "run_times": {"this_property": ["r²SCAN+rVV10 single point with band energies, 4 runs (70 atoms, 48 k-points, spin-polarised): from 2.3 min (bands at 38 k-points) to 10 min (bands at 320 k-points) on 16 vCPUs (AMD EPYC), summing to 26 min.", "BoltzTraP2, band interpolation and Boltzmann transport (70 atoms, 16 bands, 289 irreducible k-points): 4 s on 4 vCPUs (AMD EPYC).", "Together these used 6.8 vCPU-hours."]}}